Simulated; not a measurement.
{"property": "capture of carriers at a defect's level", "host": "4H-SiC", "formula": "SiC", "space_group": "P6_3mc", "defect": "an interstitial Fe", "symbol": "Fe_i", "level": "(+1/0)", "method": "Every value is calculated by DFT, and not measured, in our plane-wave PAW DFT code. Each is under its method's name: the screened hybrid HSE06; DD-r²SCAN, which is r²SCAN with a share of 1/ε∞ = 0.151 of unscreened exact exchange; the middle-range hybrid HISS; or plain r²SCAN, whose gap is too narrow. The cell has 160 sites, on r²SCAN's lattice, with a shifted 2×2×2 k-mesh and smooth cutoffs centred on 390 eV (HSE06 and HISS) and 510 eV (DD-r²SCAN and r²SCAN). Each charge's start came from a search of many sites, shapes and spins in r²SCAN and HSE06. HSE06 relaxed those starts. To find two states that a downhill path joins, one charge's structure is then given the other charge and relaxed. Each method relaxed both states at those spins, and followed each along the line through the minima, with closed shells kept unpolarised. Lower electronic states were searched for at both minima's structures, and not at the other points. The points take a looser SCF tolerance than the default, which moved a test's energy by under 0.2 meV. Where the carrier leaves its orbital on the defect, the difference of the two curves is extended as a straight line. Levels have Kumagai and Oba's correction (Phys. Rev. B 89, 195205), and count from that method's own band edges. The ions beyond the cell are added, as a second vibration that a point charge displaces, to the relaxation energies, Huang–Rhys factors, light, barriers and cross-sections. Cross-sections follow Alkauskas, Yan and Van de Walle (Phys. Rev. B 90, 075202), on each method's anharmonic curves. All take HSE06's electron–phonon coupling with the bands within 26 meV of the edge, uncorrected for the cell's charge, and a point charge's Sommerfeld factor at HSE06's harmonic mean mass. That analysis is by our own code. There is no spin–orbit coupling, dispersion term, vibrational entropy or narrowing of the gap by vibrations.", "lab_check": {"result": "This kind missed most of the marks that were set before it was compared with measurements. Only its levels passed. The figures are HSE06's, mostly for Si, Ge and GaN, and no gate oxide or silicon nitride was checked.", "levels": "Passed in HSE06 and DD-r²SCAN, and missed in the other two. 55 of 57 were found, and missed by 0.13 eV on average (10% of the gap), and by up to 0.67. DD-r²SCAN's missed by 0.13, HISS's by 0.18 and r²SCAN's by 0.28. Differences within a host missed by 0.14 eV, which is 90% of their mean size, though those over 0.2 eV had the right sign in 93% of pairs. The only three in oxides (Ga₂O₃ and ZnO) were all about 0.4 eV too shallow (34 to 71% of their depth). HSE06's gaps of GaN and AlN are 8% too narrow, and the other hybrids' 5 to 16% too wide. Oxides' gaps may be further off.", "relaxation_energies": "Missed. 20 were too large by 0.17 eV on average (53% of the measured mean), as an offset and not a factor, and the other hybrids' were larger still. In GaN about 0.07 eV of that comes from how the measured ones are defined. Changes within a host were good to 28%, and those over 0.1 eV had the right sign in 96% of pairs. Ten phonon energies were 37% too low, largely as they leave out the ions beyond the cell.", "light": "Missed. All 16 energies were too low, by 0.45 eV on average (17%; DD-r²SCAN's missed by 12% and HISS's by 11%) and by up to 1.3 in ZnO, though changes over 0.2 eV within a host all had the right sign. Ten widths in GaN were within 11% on average, but their order was unreliable.", "cross_sections": "Missed badly. 30 of 44 got a value. The 16 that release under three times their relaxation energy were off by a median factor of 10, and by up to 10⁵. The other 14 were off by a median factor of about 6,000, and by up to 10¹⁰ or more, nearly all too low, as were all 7 at attractive centres.", "barriers": "Missed. The cross-sections' own had a value for only 11, which missed by 0.02 eV on average, or as much as their size. Of the 16 classical barriers on the curves, 8 were under 0.1 eV, and the rest were 0.12 to 2.3 eV. So a high barrier or a small cross-section here doesn't show that the real capture is slow."}, "known_error": "A random sample, of 69 levels of 25 defects, was repeated in HSE06 in a cell about twice as large, at one k-point. In gaps over 2 eV the levels moved by 0.3% of the gap on average, the relaxation energies by 1.5% of their mean and the barriers by 5% of theirs. In narrower gaps those were 1.3%, 7% and 27%, the last mostly in a few cases. Cross-sections typically moved under twofold, but at worst by over 10⁵ (in Ge). By the later, fuller set of those repeats, about one in nine distances between the minima, and one in seven Huang–Rhys factors, moved by 10% or more. Searching 26 crossings in all coordinates changed their barriers by about 20% of their mean, and lowered 5 by over 0.1 eV. In a small cell, VASP's HSE06 repeated 172 sums of the two relaxation energies to 0.3% of their mean in the wider gaps, and to 0.5% in the narrower. In one more it ended in another electronic state, and was 55% higher. A barrier that rests on an extended curve is rough. Searching 47 defects again, with three times the random moves, found a state that was over 0.1 eV lower at 5 of their 154 stable charges (3%), all in oxides.", "definitions": "Q is the mass-weighted distance along the straight line from the higher charge's minimum (x = 0) to the lower's (x = 1). A charge's relaxation energy is its energy at the other's structure above its own minimum. Its phonon energy is from the cell's curvature along Q about that minimum, and its Huang–Rhys factor counts the phonons in its relaxation. A barrier on the curves is the least classical energy at which the two states meet, with the carrier at its band's edge. Tunnelling or a crossing off the line can make a real activation energy far lower, and a repulsive centre's field adds to it. Marcus's is (released − λ)²/4λ, for the mean relaxation energy λ, where the two are within twofold. A capture is inverted if it releases more than the final charge's relaxation energy. Light's energies are vertical ones, between the level and that band's edge. They're given where they lie in the gap and both charges keep the carrier on the defect, and don't show that it glows. A width is at half height, for a Gaussian. It takes one vibration along the line for all those in the cell, and so is narrower than they would give wherever soft and stiff ones both take part. A cross-section is for direct capture by many phonons alone, into one final structure, and is the coefficient over √(3kT/m), with the density-of-states mass. It leaves out capture through excited or hydrogen-like states, other vibrations, Auger capture and light, so a real one can be far larger. The carrier is taken to be in its band, though many oxides trap holes by themselves. A host's atom between the sites, with an empty site beside it, has sometimes just swung aside by about 1 Å, with its bonds whole. A small v is a vacancy.", "notes_with_values_in_HSE06_unless_they_name_another_method": ["Some of these results are doubtful; see the notes after them."], "band_gap_eV": {"HSE06": 3.14, "DD-r²SCAN": 3.5, "HISS": 3.68, "r²SCAN": 2.61}, "level_above_valence_band_eV": {"HSE06": 1.68, "DD-r²SCAN": 1.77, "HISS": 2.11, "r²SCAN": 1.05}, "distance_between_the_minima_u½Å": {"HSE06": 0.89, "DD-r²SCAN": 0.81, "HISS": 0.91, "r²SCAN": 0.78}, "longest_move_of_an_atom_Å": {"HSE06": 0.07, "DD-r²SCAN": 0.06, "HISS": 0.07, "r²SCAN": 0.06}, "part_of_each_relaxation_energy_from_ions_beyond_the_cell_eV": 0.09, "states": [{"charge": 1, "net_spin_μB": 3, "structure_in_HSE06": "One Fe lies between the sites, with 4 C at 1.86 to 2.03 Å and 6 Si at 2.26 to 2.35 Å.", "relaxation_energy_eV": {"HSE06": 0.39, "DD-r²SCAN": 0.39, "HISS": 0.43, "r²SCAN": 0.33}, "phonon_energy_meV": {"HSE06": 56, "DD-r²SCAN": 61, "HISS": 58, "r²SCAN": 57}, "Huang_Rhys_factor": {"HSE06": 6.1, "DD-r²SCAN": 5.6, "HISS": 6.6, "r²SCAN": 5.0}}, {"charge": 0, "net_spin_μB": 2, "structure_in_HSE06": "One Fe lies between the sites, with 4 C at 1.83 to 2.05 Å and 6 Si at 2.21 to 2.33 Å.", "relaxation_energy_eV": {"HSE06": 0.38, "DD-r²SCAN": 0.38, "HISS": 0.42, "r²SCAN": 0.34}, "phonon_energy_meV": {"HSE06": 57, "DD-r²SCAN": 63, "HISS": 59, "r²SCAN": 60}, "Huang_Rhys_factor": {"HSE06": 5.8, "DD-r²SCAN": 5.4, "HISS": 6.3, "r²SCAN": 4.9}}], "electron_capture": {"reaction": "Fe_i(+1) + e⁻ → Fe_i(0)", "centre": "attractive", "energy_released_eV": {"HSE06": 1.46, "DD-r²SCAN": 1.73, "HISS": 1.57, "r²SCAN": 1.55}, "barrier_rests_on_an_extended_curve_in": "HSE06, DD-r²SCAN, HISS and r²SCAN", "Marcus's_barrier_eV": {"HSE06": 0.75, "DD-r²SCAN": 1.18, "HISS": 0.77, "r²SCAN": 1.11}, "emitted_light_eV": {"HSE06": 1.08, "DD-r²SCAN": 1.35, "HISS": 1.15, "r²SCAN": 1.22}, "its_width_at_0_K_eV": {"HSE06": 0.38, "DD-r²SCAN": 0.39, "HISS": 0.4, "r²SCAN": 0.37}, "absorbed_light_that_frees_the_carrier_eV": {"HSE06": 1.85, "DD-r²SCAN": 2.12, "HISS": 2.0, "r²SCAN": 1.89}, "doubts_on_the_cross_section": "In HSE06 the capture releases over three times its relaxation energy, where one vibration gives far too little, and other routes usually take over. An attractive centre often captures much faster through its hydrogen-like states.", "direct_multiphonon_cross_section_at_300_K_cm²": {"HSE06": 4e-19, "DD-r²SCAN": 6.1e-21, "HISS": 2.5e-19, "r²SCAN": 2.1e-20}, "its_range_among_the_hybrids_in_decades": 1.8, "in_HSE06": {"coupling_eV_per_u½Å": 0.042, "coupling_taken_at": "Fe_i(0)", "Sommerfeld_factor_at_300_K": 9.5, "coefficient_at_300_K_cm³_per_s": 7.8e-12, "cross_section_cm²": {"150 K": 4.3e-19, "450 K": 6.8e-19}, "its_activation_energy_near_300_K_eV": 0.02}}, "hole_capture": {"reaction": "Fe_i(0) + h⁺ → Fe_i(+1)", "centre": "neutral", "energy_released_eV": {"HSE06": 1.68, "DD-r²SCAN": 1.77, "HISS": 2.11, "r²SCAN": 1.05}, "barrier_rests_on_an_extended_curve_in": "HSE06, DD-r²SCAN, HISS and r²SCAN", "Marcus's_barrier_eV": {"HSE06": 1.1, "DD-r²SCAN": 1.25, "HISS": 1.67, "r²SCAN": 0.39}, "emitted_light_eV": {"HSE06": 1.29, "DD-r²SCAN": 1.38, "HISS": 1.68, "r²SCAN": 0.72}, "its_width_at_0_K_eV": {"HSE06": 0.39, "DD-r²SCAN": 0.4, "HISS": 0.42}, "absorbed_light_that_frees_the_carrier_eV": {"HSE06": 2.06, "DD-r²SCAN": 2.15, "HISS": 2.53, "r²SCAN": 1.39}, "doubts_on_the_cross_section": "In HSE06 the capture releases over three times its relaxation energy, where one vibration gives far too little, and other routes usually take over.", "direct_multiphonon_cross_section_at_300_K_cm²": {"HSE06": 7.4e-23, "DD-r²SCAN": 2.1e-23, "HISS": "under 1e-24", "r²SCAN": 2.5e-19}, "in_HSE06": {"coupling_eV_per_u½Å": 0.0044, "coupling_taken_at": "Fe_i(+1)", "Sommerfeld_factor_at_300_K": 1.0, "coefficient_at_300_K_cm³_per_s": 6.7e-16, "cross_section_cm²": {"150 K": 4.8e-23, "450 K": 1.9e-22}, "its_activation_energy_near_300_K_eV": 0.04}}, "agreement_between_methods": {"the_level_lies": {"in the gap's upper half": "HSE06, DD-r²SCAN and HISS", "in the gap's lower half": "r²SCAN"}, "the_lower_barrier_on_the_curves_is": {"the electron's": "HSE06 and HISS", "the hole's": "DD-r²SCAN and r²SCAN"}, "the_electron's_capture_is": {"inverted": "HSE06, DD-r²SCAN, HISS and r²SCAN"}, "the_hole's_capture_is": {"inverted": "HSE06, DD-r²SCAN, HISS and r²SCAN"}, "range_of_λ_among_the_hybrids_as_percent_of_its_mean": 10}, "atoms_in_HSE06": {"orbital_that_takes_the_carrier": "By Löwdin's projections at x = 0.5 and one k-point, which can make like atoms differ, it has 64% on Fe1 (mostly d) and 9% on C2 (mostly p), and 2% on the half of the atoms that is furthest from the defect.", "bonds_and_near_distances_that_change_most_Å_from_+1_to_0": ["C2–Fe1 1.966 → 2.051", "Si3–Fe1 2.293 → 2.214", "Si2–Fe1 2.291 → 2.215", "Si5–C2 2.010 → 1.948", "Si4–C2 2.011 → 1.950", "Si1–Fe1 2.258 → 2.216"], "columns": "atom | place at x = 0, in Å from the defect's middle | move to x = 1, in Å | moments at x = 0 and 1, in μB | Bader charges likewise", "nearest_atoms": ["Fe1 | 0.00 0.00 0.00 | 0.00 -0.04 -0.06 | 2.24 1.57 | 0.43 0.02", "C1 | 0.00 -0.06 -1.86 | 0.00 0.01 -0.03 | 0.21 0.19 | -2.57 -2.56", "C2 | 0.00 1.82 0.73 | 0.00 0.01 0.04 | 0.10 0.01 | -2.72 -2.83", "C3 | 1.61 -0.97 0.76 | 0.01 0.00 0.02 | 0.05 0.01 | -2.79 -2.83", "C4 | -1.61 -0.98 0.76 | -0.01 0.00 0.02 | 0.05 0.01 | -2.79 -2.83", "Si1 | 0.00 1.90 -1.22 | 0.00 -0.04 0.04 | 0.03 0.03 | 2.78 2.77", "Si2 | 1.67 -1.00 -1.21 | -0.01 0.01 0.03 | 0.03 0.03 | 2.78 2.77", "Si3 | -1.67 -1.01 -1.21 | 0.01 0.01 0.03 | 0.03 0.03 | 2.78 2.76", "Si4 | -1.63 0.87 1.42 | 0.05 0.00 -0.03 | 0.02 0.00 | 2.78 2.80", "Si5 | 1.63 0.87 1.42 | -0.05 0.00 -0.03 | 0.02 0.00 | 2.78 2.81", "Si6 | 0.00 -1.88 1.41 | 0.00 0.02 -0.02 | 0.01 0.00 | 2.81 2.80"]}, "curves_in_HSE06": {"columns": "x | Q in u½Å | the cell's energy in eV above its own minimum, of Fe_i(+1) | of Fe_i(0). Brackets mark a point that the curve leaves out, as one charge's electrons are changing their state there or before it, and a dash one that wasn't obtained.", "points": ["-3.19 | -2.83 | 2.604 | –", "-2.31 | -2.04 | 1.390 | –", "-0.69 | -0.61 | 0.134 | 0.785", "0.00 | 0.00 | 0.000 | 0.291", "0.25 | 0.22 | 0.018 | 0.166", "0.50 | 0.44 | 0.074 | 0.075", "0.75 | 0.66 | 0.167 | 0.019", "1.00 | 0.89 | 0.300 | 0.000", "2.37 | 2.10 | – | 0.610", "3.06 | 2.71 | – | 1.409", "3.77 | 3.34 | – | 2.608"]}, "host_crystal": {"primitive_cell_Å": ["3.0779 0.0000 0.0000", "-1.5390 2.6655 0.0000", "0.0000 0.0000 10.0772"], "supercell_matrix": [[0, 4, 0], [2, -1, -1], [-5, -2, 0]], "nearest_image_Å": 12.3, "means_over_directions_in_r²SCAN": {"optical_permittivity": 6.64, "static_permittivity": 10.0, "mean_longitudinal_optical_phonon_meV": 121}, "masses_of_one_band_and_valley_in_HSE06": {"electron": {"density_of_states": 0.35, "harmonic_mean": 0.34}, "hole": {"density_of_states": 1.6, "harmonic_mean": 0.68}}}, "notes_on_the_results": {"notes_with_values_in_HSE06_unless_they_name_another_method": ["This Fe_i(+1) lies 0.35 eV above the lowest that was found at that charge, and so is metastable. The level between the two charges' lowest states is at 2.03 eV from the valence band's edge.", "In r²SCAN the carrier changes its orbital on the defect between the minima. The curves keep to one orbital, so barriers beyond that change are less sure."]}, "run_times": ["HSE06 relaxation and search for lower electronic states in our DFT code, 4 runs (161 atoms): 27 to 59 s each on one H100.", "HSE06 in our DFT code: both charges' relaxations, the points of both curves, and the searches for lower electronic states (161 atoms): 334 s on one H100.", "HSE06 relaxation of the perfect supercell, and band edges in the primitive cell, in our DFT code (160 atoms): 12 s on one H200.", "HSE06 electron–phonon couplings with the band edges in our DFT code (161 atoms): 183 s on one H100.", "DD-r²SCAN in our DFT code: both charges' relaxations, the points of both curves, and the searches for lower electronic states (161 atoms): 467 s on one H100.", "DD-r²SCAN relaxation of the perfect supercell, and band edges in the primitive cell, in our DFT code (160 atoms): 15 s on one H200.", "HISS in our DFT code: both charges' relaxations, the points of both curves, and the searches for lower electronic states (161 atoms): 469 s on one H100.", "HISS relaxation of the perfect supercell, and band edges in the primitive cell, in our DFT code (160 atoms): 33 s on one H200.", "r²SCAN in our DFT code: both charges' relaxations, the points of both curves, and the searches for lower electronic states (161 atoms): 1,624 s on 32 vCPUs (AMD EPYC).", "r²SCAN relaxation of the perfect supercell, and band edges in the primitive cell, in our DFT code (160 atoms): 17 s on 32 vCPUs (AMD EPYC)."]}